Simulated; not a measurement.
{"series": "Wet etching by HCl, with 3 further water molecules: MF₂(H₂O)–NHM(OH)₂(H₂O)", "what_changes": "the element M", "about": "These values are gathered from the members' own records, and the series may have further members that aren't given here. A pair of members is compared in the methods that have both. The methods disagree on it if two put it in opposite orders, each by more than any stated margin, and it's otherwise too close to tell if one is within that margin. Signs are counted likewise. A percentage is null where the mean size is within the margin. Agreement between methods doesn't show that they're right.", "quantities": [{"quantity": "the free-energy barrier at 25 °C, in kJ/mol, as the largest rise from the separate reactants, their complex or an intermediate", "methods_and_checks": ["Each cluster is a free molecule, whose name gives the bond that breaks after a dash, or as atoms 1 and 2 of its SMILES, and one step's rate isn't a film's etch rate. The functionals' values are def2-TZVPD single points by PySCF 2.15.1, in SMD water unless another continuum is named, on B3LYP-D4's structures, which a learned potential proposed, and with B3LYP-D4's vibrations. Any CCSD(T) is Psi4 1.11's DLPNO, with MP2's correction to the basis limit and ωB97M-V's solvation. The separate reactants are the cluster alone, and the etchant with its waters, each at 1 mol/L but for water, which is pure. Every method's barrier is along the path whose top is the lowest found by ωB97M-V, though it may start from a minimum beside that path, and every method's highest free energy is on that same path, which needn't be the lowest by the other methods. These calculations missed their check against measurements. ωB97M-V's barriers are 13 kJ/mol (17%) off on average for molecules in water, and order 49 of 53 clearly different pairs rightly, but its differences are about as far off as the measured ones are large. Against films' etch rates it's 27 kJ/mol (30%) off for Si, Ge and their compounds, and 44 (54%) too low for metals' oxides. It orders only 24 of 35 clear pairs of films rightly, and wrongly makes nitride faster than silica in dilute HF, and Ge slower than Si in H₂O₂.", "A metal starts with at most four neighbours here, fewer than it has in many solids, and so may react far more easily than its film. Its levels include its uptake of water, which is taken to be fast, so they aren't like for like with a nonmetal's. It can take up only the case's own few waters, which it shares with any second metal, so it may still have too few.", "The etchant's parts start together, and the cost of bringing them together from a dilute bath is left out."], "members": [{"member": "AlF₂(H₂O)–NHAl(OH)₂(H₂O)", "note": "Binding first. Its zero leaves out the coming together of Cl⁻ and H₃O⁺ from a dilute bath, whose free energy is +22 kJ/mol by ωB97M-V at 1 mol/L, from three waters round each. The cluster's form has NH₂(Al)(Al) and OH(Al) in place of the named form's NH(Al)(Al) and OH₂(Al), since none was found that is clearly lower by ωB97M-V.", "ωB97M-V": 73.4, "PBE0-D3(BJ)": 63.5, "r²SCAN-D4": 69.7, "LC-ωPBE-D3(BJ)": 72.7, "ωB97M-V in C-PCM": 69.1}, {"member": "GaF₂(H₂O)–NHGa(OH)₂(H₂O)", "note": "Binding first. Its zero leaves out the coming together of Cl⁻ and H₃O⁺ from a dilute bath, whose free energy is +22 kJ/mol by ωB97M-V at 1 mol/L, from three waters round each. The cluster's form has NH₂(Ga)(Ga) and OH(Ga) in place of the named form's NH(Ga)(Ga) and OH₂(Ga), since none was found that is clearly lower by ωB97M-V.", "ωB97M-V": 58.0, "PBE0-D3(BJ)": 73.1, "r²SCAN-D4": 57.7, "LC-ωPBE-D3(BJ)": 69.1, "ωB97M-V in C-PCM": 57.5}, {"member": "InF₂(H₂O)–NHIn(OH)₂(H₂O)", "note": "Binding first. Its zero leaves out the coming together of Cl⁻ and H₃O⁺ from a dilute bath, whose free energy is +22 kJ/mol by ωB97M-V at 1 mol/L, from three waters round each. The cluster's form has NH₂(In)(In) and OH(In) in place of the named form's NH(In)(In) and OH₂(In), since none was found that is clearly lower by ωB97M-V.", "ωB97M-V": 75.6, "PBE0-D3(BJ)": 69.1, "r²SCAN-D4": 68.4, "LC-ωPBE-D3(BJ)": 76.5, "ωB97M-V in C-PCM": 80.3}, {"member": "ScF₂(H₂O)–NHSc(OH)₂(H₂O)", "note": "Binding first. Its zero leaves out the coming together of Cl⁻ and H₃O⁺ from a dilute bath, whose free energy is +22 kJ/mol by ωB97M-V at 1 mol/L, from three waters round each. The cluster's form has NH₂(Sc)(Sc) and OH(Sc) in place of the named form's NH(Sc)(Sc) and OH₂(Sc), since none was found that is clearly lower by ωB97M-V.", "ωB97M-V": 59.5, "PBE0-D3(BJ)": 50.1, "r²SCAN-D4": 46.7, "LC-ωPBE-D3(BJ)": 55.8, "ωB97M-V in C-PCM": 62.4}], "agreement": {"margin": 4.0, "all methods": {"on_each_member's_sign": {"agree": 4, "disagree": 0}, "on_each_pair's_order": {"agree": 2, "disagree": 2, "too_close_to_tell": 2}}, "PBE0-D3(BJ) against ωB97M-V": {"on_each_member's_sign": {"agree": 4, "disagree": 0}, "on_each_pair's_order": {"agree": 2, "disagree": 1, "too_close_to_tell": 3}, "mean_difference": -2.68, "mean_absolute_difference_as_percent_of_the_mean_size": 15.3, "mean_absolute_difference_in_changes_between_members_as_percent_of_their_mean_size": 116.8}, "r²SCAN-D4 against ωB97M-V": {"on_each_member's_sign": {"agree": 4, "disagree": 0}, "on_each_pair's_order": {"agree": 4, "disagree": 0, "too_close_to_tell": 2}, "mean_difference": -6.0, "mean_absolute_difference_as_percent_of_the_mean_size": 9.0, "mean_absolute_difference_in_changes_between_members_as_percent_of_their_mean_size": 61.5}, "LC-ωPBE-D3(BJ) against ωB97M-V": {"on_each_member's_sign": {"agree": 4, "disagree": 0}, "on_each_pair's_order": {"agree": 3, "disagree": 0, "too_close_to_tell": 3}, "mean_difference": 1.9, "mean_absolute_difference_as_percent_of_the_mean_size": 6.2, "mean_absolute_difference_in_changes_between_members_as_percent_of_their_mean_size": 69.0}, "ωB97M-V in C-PCM against ωB97M-V": {"on_each_member's_sign": {"agree": 4, "disagree": 0}, "on_each_pair's_order": {"agree": 4, "disagree": 0, "too_close_to_tell": 2}, "mean_difference": 0.7, "mean_absolute_difference_as_percent_of_the_mean_size": 4.7, "mean_absolute_difference_in_changes_between_members_as_percent_of_their_mean_size": 45.6}}}, {"quantity": "the path's highest free energy above the separate reactants at 25 °C, in kJ/mol", "methods_and_checks": ["Each cluster is a free molecule, whose name gives the bond that breaks after a dash, or as atoms 1 and 2 of its SMILES, and one step's rate isn't a film's etch rate. The functionals' values are def2-TZVPD single points by PySCF 2.15.1, in SMD water unless another continuum is named, on B3LYP-D4's structures, which a learned potential proposed, and with B3LYP-D4's vibrations. Any CCSD(T) is Psi4 1.11's DLPNO, with MP2's correction to the basis limit and ωB97M-V's solvation. The separate reactants are the cluster alone, and the etchant with its waters, each at 1 mol/L but for water, which is pure. Every method's barrier is along the path whose top is the lowest found by ωB97M-V, though it may start from a minimum beside that path, and every method's highest free energy is on that same path, which needn't be the lowest by the other methods. These calculations missed their check against measurements. ωB97M-V's barriers are 13 kJ/mol (17%) off on average for molecules in water, and order 49 of 53 clearly different pairs rightly, but its differences are about as far off as the measured ones are large. Against films' etch rates it's 27 kJ/mol (30%) off for Si, Ge and their compounds, and 44 (54%) too low for metals' oxides. It orders only 24 of 35 clear pairs of films rightly, and wrongly makes nitride faster than silica in dilute HF, and Ge slower than Si in H₂O₂.", "A metal starts with at most four neighbours here, fewer than it has in many solids, and so may react far more easily than its film. Its levels include its uptake of water, which is taken to be fast, so they aren't like for like with a nonmetal's. It can take up only the case's own few waters, which it shares with any second metal, so it may still have too few.", "The etchant's parts start together, and the cost of bringing them together from a dilute bath is left out."], "members": [{"member": "AlF₂(H₂O)–NHAl(OH)₂(H₂O)", "ωB97M-V": 28.0, "PBE0-D3(BJ)": 31.6, "r²SCAN-D4": 29.7, "LC-ωPBE-D3(BJ)": 33.8, "ωB97M-V in C-PCM": 13.1}, {"member": "GaF₂(H₂O)–NHGa(OH)₂(H₂O)", "ωB97M-V": 12.5, "PBE0-D3(BJ)": 32.3, "r²SCAN-D4": 11.3, "LC-ωPBE-D3(BJ)": 31.1, "ωB97M-V in C-PCM": 1.1}, {"member": "InF₂(H₂O)–NHIn(OH)₂(H₂O)", "ωB97M-V": -51.9, "PBE0-D3(BJ)": -36.6, "r²SCAN-D4": -59.2, "LC-ωPBE-D3(BJ)": -37.6, "ωB97M-V in C-PCM": -75.2}, {"member": "ScF₂(H₂O)–NHSc(OH)₂(H₂O)", "ωB97M-V": -84.9, "PBE0-D3(BJ)": -58.3, "r²SCAN-D4": -76.7, "LC-ωPBE-D3(BJ)": -72.4, "ωB97M-V in C-PCM": -113.9}], "agreement": {"margin": 4.0, "all methods": {"on_each_member's_sign": {"agree": 3, "disagree": 0, "too_close_to_tell": 1}, "on_each_pair's_order": {"agree": 5, "disagree": 0, "too_close_to_tell": 1}}, "PBE0-D3(BJ) against ωB97M-V": {"on_each_member's_sign": {"agree": 4, "disagree": 0}, "on_each_pair's_order": {"agree": 5, "disagree": 0, "too_close_to_tell": 1}, "mean_difference": 16.3, "mean_absolute_difference_as_percent_of_the_mean_size": 36.8, "mean_absolute_difference_in_changes_between_members_as_percent_of_their_mean_size": 18.2}, "r²SCAN-D4 against ωB97M-V": {"on_each_member's_sign": {"agree": 4, "disagree": 0}, "on_each_pair's_order": {"agree": 6, "disagree": 0}, "mean_difference": 0.35, "mean_absolute_difference_as_percent_of_the_mean_size": 10.4, "mean_absolute_difference_in_changes_between_members_as_percent_of_their_mean_size": 12.3}, "LC-ωPBE-D3(BJ) against ωB97M-V": {"on_each_member's_sign": {"agree": 4, "disagree": 0}, "on_each_pair's_order": {"agree": 5, "disagree": 0, "too_close_to_tell": 1}, "mean_difference": 12.8, "mean_absolute_difference_as_percent_of_the_mean_size": 28.9, "mean_absolute_difference_in_changes_between_members_as_percent_of_their_mean_size": 10.0}, "ωB97M-V in C-PCM against ωB97M-V": {"on_each_member's_sign": {"agree": 3, "disagree": 0, "too_close_to_tell": 1}, "on_each_pair's_order": {"agree": 6, "disagree": 0}, "mean_difference": -19.7, "mean_absolute_difference_as_percent_of_the_mean_size": 44.3, "mean_absolute_difference_in_changes_between_members_as_percent_of_their_mean_size": 15.2}}}, {"quantity": "the free energy of the whole reaction with the neutral reagent, between separate molecules with no explicit water at 25 °C, in kJ/mol", "methods_and_checks": ["Each cluster is a free molecule, whose name gives the bond that breaks after a dash, or as atoms 1 and 2 of its SMILES, and one step's rate isn't a film's etch rate. The functionals' values are def2-TZVPD single points by PySCF 2.15.1, in SMD water unless another continuum is named, on B3LYP-D4's structures, which a learned potential proposed, and with B3LYP-D4's vibrations. Any CCSD(T) is Psi4 1.11's DLPNO, with MP2's correction to the basis limit and ωB97M-V's solvation. The separate reactants are the cluster alone, and the etchant with its waters, each at 1 mol/L but for water, which is pure.", "Against eight measured equilibria, ωB97M-V's net reactions are 28 kJ/mol (109%) too favourable for the four in which HF replaces a borate's OH, and 6 (47%) off on average for the rest."], "members": [{"member": "AlF₂(H₂O)–NHAl(OH)₂(H₂O)", "note": "The form of [OH][Al]([OH])(<-[OH2])[NH][Al](<-[OH2])([F])[F] that is used has NH₂(Al)(Al) and OH(Al) in place of the named form's NH(Al)(Al) and OH₂(Al), since none was found that is clearly lower by ωB97M-V. The form of [NH2][Al]([OH])([OH])<-[OH2] that is used has NH₃(Al) and OH(Al) in place of the named form's NH₂(Al) and OH₂(Al), since none was found that is clearly lower by ωB97M-V.", "ωB97M-V": -60.8, "PBE0-D3(BJ)": -57.0, "r²SCAN-D4": -58.2, "LC-ωPBE-D3(BJ)": -57.3, "CCSD(T)": -65.0, "ωB97M-V in C-PCM": -48.9}, {"member": "GaF₂(H₂O)–NHGa(OH)₂(H₂O)", "note": "The form of [OH][Ga]([OH])(<-[OH2])[NH][Ga](<-[OH2])([F])[F] that is used has NH₂(Ga)(Ga) and OH(Ga) in place of the named form's NH(Ga)(Ga) and OH₂(Ga), since none was found that is clearly lower by ωB97M-V. The form of [NH2][Ga]([OH])([OH])<-[OH2] that is used has NH₃(Ga) and OH(Ga) in place of the named form's NH₂(Ga) and OH₂(Ga), since none was found that is clearly lower by ωB97M-V.", "ωB97M-V": -61.5, "PBE0-D3(BJ)": -58.6, "r²SCAN-D4": -59.3, "LC-ωPBE-D3(BJ)": -57.0, "CCSD(T)": -62.0, "ωB97M-V in C-PCM": -51.7}, {"member": "InF₂(H₂O)–NHIn(OH)₂(H₂O)", "note": "The form of [OH][In]([OH])(<-[OH2])[NH][In](<-[OH2])([F])[F] that is used has NH₂(In)(In) and OH(In) in place of the named form's NH(In)(In) and OH₂(In), since none was found that is clearly lower by ωB97M-V. The form of [NH2][In]([OH])([OH])<-[OH2] that is used has NH₃(In) and OH(In) in place of the named form's NH₂(In) and OH₂(In), since none was found that is clearly lower by ωB97M-V.", "ωB97M-V": -70.4, "PBE0-D3(BJ)": -66.9, "r²SCAN-D4": -68.4, "LC-ωPBE-D3(BJ)": -65.3, "CCSD(T)": -70.6, "ωB97M-V in C-PCM": -65.3}, {"member": "ScF₂(H₂O)–NHSc(OH)₂(H₂O)", "note": "The form of [OH][Sc]([OH])(<-[OH2])[NH][Sc](<-[OH2])([F])[F] that is used has NH₂(Sc)(Sc) and OH(Sc) in place of the named form's NH(Sc)(Sc) and OH₂(Sc), since none was found that is clearly lower by ωB97M-V. The form of [NH2][Sc]([OH])([OH])<-[OH2] that is used has NH₃(Sc) and OH(Sc) in place of the named form's NH₂(Sc) and OH₂(Sc), since none was found that is clearly lower by ωB97M-V.", "ωB97M-V": -107.9, "PBE0-D3(BJ)": -103.9, "r²SCAN-D4": -107.5, "LC-ωPBE-D3(BJ)": -103.9, "CCSD(T)": -109.0, "ωB97M-V in C-PCM": -99.5}], "agreement": {"margin": 4.0, "all methods": {"on_each_member's_sign": {"agree": 4, "disagree": 0}, "on_each_pair's_order": {"agree": 5, "disagree": 0, "too_close_to_tell": 1}}, "PBE0-D3(BJ) against ωB97M-V": {"on_each_member's_sign": {"agree": 4, "disagree": 0}, "on_each_pair's_order": {"agree": 5, "disagree": 0, "too_close_to_tell": 1}, "mean_difference": 3.55, "mean_absolute_difference_as_percent_of_the_mean_size": 4.7, "mean_absolute_difference_in_changes_between_members_as_percent_of_their_mean_size": 2.4}, "r²SCAN-D4 against ωB97M-V": {"on_each_member's_sign": {"agree": 4, "disagree": 0}, "on_each_pair's_order": {"agree": 5, "disagree": 0, "too_close_to_tell": 1}, "mean_difference": 1.8, "mean_absolute_difference_as_percent_of_the_mean_size": 2.4, "mean_absolute_difference_in_changes_between_members_as_percent_of_their_mean_size": 4.5}, "LC-ωPBE-D3(BJ) against ωB97M-V": {"on_each_member's_sign": {"agree": 4, "disagree": 0}, "on_each_pair's_order": {"agree": 5, "disagree": 0, "too_close_to_tell": 1}, "mean_difference": 4.28, "mean_absolute_difference_as_percent_of_the_mean_size": 5.7, "mean_absolute_difference_in_changes_between_members_as_percent_of_their_mean_size": 3.5}, "CCSD(T) against ωB97M-V": {"on_each_member's_sign": {"agree": 4, "disagree": 0}, "on_each_pair's_order": {"agree": 5, "disagree": 0, "too_close_to_tell": 1}, "mean_difference": -1.5, "mean_absolute_difference_as_percent_of_the_mean_size": 2.0, "mean_absolute_difference_in_changes_between_members_as_percent_of_their_mean_size": 8.4}, "ωB97M-V in C-PCM against ωB97M-V": {"on_each_member's_sign": {"agree": 4, "disagree": 0}, "on_each_pair's_order": {"agree": 5, "disagree": 0, "too_close_to_tell": 1}, "mean_difference": 8.8, "mean_absolute_difference_as_percent_of_the_mean_size": 11.7, "mean_absolute_difference_in_changes_between_members_as_percent_of_their_mean_size": 14.5}}}]}